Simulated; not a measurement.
{"formula": "ZrCl2", "space_group": "R3m", "property": "large polarons", "method": {"name": "r²SCAN+rVV10, by Fröhlich's model and Feynman's solution of it, from the band masses, the Born charges and the vibrations at Γ, with the response to a field in r²SCAN", "program": "dft", "known_error": "In our tests on six simple semiconductors and halides, the electrons' coupling lay within 20% of the value that follows from measurements in five (listed by Devreese, arXiv:cond-mat/0004497) and was half of it in CuCl (whose measured phonon we took from memory), and holes, edges of d or f bands and compounds of Pb, Bi or Po weren't tested."}, "notes": ["Masses are in electron masses, at the polar phonons' energy from each band edge, and α is the Fröhlich coupling. The model leaves out short-range forces, which can trap a carrier whatever its α.", "Here k is in the reciprocal vectors of the cell that is given."], "caution": "Some of these results are doubtful; see the notes after them.", "structure": {"cell": {"a": 3.389, "c": 19.378}, "sites": [["Zr", "3a", 0, 0, 0], ["Cl", "3a", 0, 0, 0.245], ["Cl", "3a", 0, 0, 0.4217]], "relaxed_in": "r²SCAN+rVV10", "starting_structure": "a measured one from the Crystallography Open Database"}, "values": {"electron_frohlich_coupling": 0.097, "electron_polaron_binding_meV": 3.4, "electron_polaron_mass_m_e": 0.82, "hole_frohlich_coupling": 0.118, "hole_polaron_binding_meV": 4.4, "hole_polaron_mass_m_e": 0.74, "mean_longitudinal_polar_phonon_meV": 35}, "ground_state": {"method": "r²SCAN+rVV10", "program": "dft", "energy_above_hull_meV_per_atom": 0, "magnetic_order": "none"}, "notes_on_the_results": {"notes": ["ε∞ is 8.85 and ε₀ is 9.26, and 1/ε∞ − 1/ε₀, as a mean over directions, is 0.00543. The longitudinal polar modes that screen most lie between 32 and 43 meV.", "Electrons, at a point near k = (0.11, 0.12, 0.02): the conductivity mass is 0.81, and α uses ⟨√m⟩² = 0.82. Summed over the polar modes, α is 0.10, and with a mean phonon of 36 meV the length √(ħ/2mω) is 11.5 Å. The polaron is bound by 3.4 meV, and its mass is 0.82.", "Holes, at a point near k = (0.34, 0.34, 0.14): the conductivity mass is 0.72, and α uses ⟨√m⟩² = 0.94. Summed over the polar modes, α is 0.12, and with a mean phonon of 37 meV the length √(ħ/2mω) is 10.5 Å. The polaron is bound by 4.4 meV, and its mass is 0.74. With the band's anisotropy, the coupling is taken to add to the polaron's mass as α = 0.16 would in a round band. By direction and band, the masses run from about 0.43 to 11 or more, so one mass stands for them only roughly.", "With so narrow a calculated gap, ε∞ and a light band's mass can be far off, and the polarons' values with them.", "The remaining notes are on the crystal's structure and ground state.", "Learned potentials relaxed some other structures of this formula and put them higher, and DFT didn't calculate them, so one may still be lower.", "At its size, the gap in r²SCAN+rVV10 is typically 20 to 40% too narrow, by our tests, and can be under half the real one."]}, "run_times": {"this_property": ["r²SCAN+rVV10 finite-difference Γ-point phonons with their ground state (3 atoms, 256 k-points): 21 s on 4 vCPUs (AMD EPYC).", "r²SCAN DFPT permittivity and Born charges with their ground state (3 atoms, 256 k-points, further k-points of its own for the field's response): 24 s on 4 vCPUs (AMD EPYC).", "r²SCAN+rVV10 single point with band energies, 4 runs (3 atoms, 196 k-points): from 5 s (bands at 1 k-point) to 11 s (bands at 393 k-points) on 4 vCPUs (AMD EPYC), summing to 31 s.", "Together these used 5.1 vCPU-minutes."]}}